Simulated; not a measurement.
{"formula": "PaHSeBr", "space_group": "R3m", "property": "relaxed structure and formation energy", "method": {"name": "r²SCAN+rVV10", "program": "dft", "known_error": "On compounds of Pa to Cm in our tests, with or without rVV10, it missed over 50 measured formation enthalpies by 0.07 to 0.08 eV per atom and 147 volumes by 2.2% on average. Its competing phases and elements may have used any of our builds. Put on one zero, their energies agreed within 0.13 meV per atom in nine of ten, but about one magnetic run in fifty ended in another state."}, "notes": ["A learned potential took the relaxation's first steps, and DFT finished it. No distortion of lower symmetry was looked for, except any that an order of spins or orbitals brings, so the crystal may be unstable against one.", "The hull is built from a list of measured and predicted phases of these elements, in the same method. Most of those were relaxed by a learned potential and then loosely by DFT, which in a few left the potential's cell as it was.", "In our tests the cohesive energies of Th to Cm missed by up to 1 eV per atom.", "The states at the Fermi level are averaged over about 0.1 eV.", "The formation energy leaves out zero-point energy, which matters with so much hydrogen.", "Our list of phases has no other structure of this formula, so none was compared.", "Few compounds of Pa have been made, so a missing competing phase is likelier than usual.", "A partly filled 5f shell has several states in r²SCAN, and a calculation can end in one that is up to 0.1 eV per atom above the lowest, with another gap and another ranking of the magnetic orders.", "The moments on protactinium are the spins alone, without the orbital moment, which opposes the spin and is usually as large or larger. The real moments on protactinium, and their order, may be quite different, or they may vanish.", "Protactinium has no stable isotope, so this crystal is radioactive.", "r²SCAN puts the filled 5f levels of protactinium too high and the empty ones too low, which can close a gap, and then makes its magnetic order unreliable.", "r²SCAN+rVV10 can give a metal moments that are too large, or that the real one lacks, and can choose the wrong order."], "caution": "Some of these results are doubtful; see the notes after them.", "values": {"formation_energy_eV_per_atom": -1.332, "energy_above_hull_meV_per_atom": 4, "cohesive_energy_eV_per_atom": 4.68, "band_gap_eV": 0.0, "states_at_fermi_level_per_eV_per_atom": 0.44, "unenhanced_sommerfeld_coefficient_mJ_per_K2_per_mol_of_atoms": 1.04, "density_g_per_cm3": 7.15, "volume_Å3_per_atom": 22.71, "magnetic_order": "ferromagnetic", "kind_of_order_is_decided_in_this_method": false, "net_moment_μB_per_formula_unit": 1.0, "formation_energy_with_spin_orbit_eV_per_atom": -1.334, "band_gap_with_spin_orbit_eV": 0.0, "states_at_fermi_level_with_spin_orbit_per_eV_per_atom": null, "dimensions_of_bonding": 2, "is_polar": true, "nearest_neighbours_Å": {"Pa–H": 2.27, "Pa–Se": 2.85, "H–Br": 2.94}, "neighbours": {"Pa": "3 H at 2.27 Å, 3 Se at 2.85 Å and 3 Br at 3.02 Å", "H": "3 Pa at 2.27 Å", "Se": "3 Pa at 2.85 Å", "Br": "3 H at 2.94 Å and 3 Pa at 3.02 Å"}, "shortest_distances_of_other_pairs_Å": {"Pa–Pa": 3.92}, "lowest_mixture_of_other_formulas": [{"formula": "PaH2Br2", "space_group": "R-3m", "share_of_atoms": 0.375, "formation_energy_eV_per_atom": -1.131, "structure_is_from": "Alexandria"}, {"formula": "Pa2HSe3", "space_group": "Pnma", "share_of_atoms": 0.3, "formation_energy_eV_per_atom": -1.473, "structure_is_from": "Alexandria"}, {"formula": "PaHSe2", "space_group": "R3m", "share_of_atoms": 0.2, "formation_energy_eV_per_atom": -1.3, "structure_is_from": "Alexandria"}, {"formula": "PaBr4", "space_group": "I4_1/a", "share_of_atoms": 0.125, "formation_energy_eV_per_atom": -1.688, "structure_is_by_analogy": true}], "energy_above_that_mixture_meV_per_atom": 4}, "structure": {"cell": {"a": 3.921, "c": 20.468}, "sites": [["Pa", "3a", 0, 0, 0], ["H", "3a", 0, 0, 0.3271], ["Se", "3a", 0, 0, 0.7512], ["Br", "3a", 0, 0, 0.5689]], "relaxed_in": "r²SCAN+rVV10", "before_relaxation": {"source": "a calculated one from the Alexandria database", "space_group": "R3m", "cell": {"a": 3.934, "c": 21.664}, "sites": [["Pa", "3a", 0, 0, 0], ["H", "3a", 0, 0, 0.328], ["Se", "3a", 0, 0, 0.7464], ["Br", "3a", 0, 0, 0.5742]]}}, "notes_on_the_results": {"notes": ["The values with spin–orbit coupling rest on a further run, with no atom moved and the spins started along c. All the others leave it out. With Pa to Cm we haven't tested the coupling's effect on the formation energy against measurement, and it can differ much between functionals and between programs. The states vary steeply with energy near the Fermi level, so their average can be far from the density at that level itself.", "Through its 3 H, 3 Se and 3 Br, Pa shares faces with 6 Pa.", "The strongest bonds, judged by their lengths, form layers, and the shortest contact between those is Se–Br at 3.83 Å.", "The formation energy is relative to tetragonal Pa, H₂ molecules, trigonal Se and solid Br₂.", "The PaBr₄ in the mixture lies 4 meV per atom below a measured form, which is in space group I4_1/amd (COD 1527192).", "The magnetic order is undecided, since the lowest states are too close to rank with confidence.", "No value is given for the states at the Fermi level with spin–orbit coupling, since the states vary too steeply with energy there for an average to describe them."]}, "run_times": {"relaxation_and_ground_state": ["The learned potential PET-MAD, first guess at the structure, which DFT may not use (4 atoms): 15 s on 4 vCPUs (AMD EPYC).", "r²SCAN+rVV10 single point, 11 runs: from 8 s (4 atoms, 500 k-points, light settings) to 45 s (4 atoms, 242 k-points, spin-polarised, light settings) on 4 vCPUs (Intel Xeon), summing to 3.5 min.", "r²SCAN+rVV10 single point, 5 runs (spin-polarised, light settings): from 8 s (4 atoms, 1,600 k-points) to 71 s (16 atoms, 400 k-points) on 16 vCPUs, summing to 2.3 min.", "r²SCAN+rVV10 relaxation, 3 runs (spin-polarised): from 34 s (4 atoms, 500 k-points, 8 steps) to 63 s (8 atoms, 1,352 k-points, 5 steps) on 16 vCPUs (Intel Xeon), summing to 2.5 min.", "r²SCAN+rVV10 single point with band energies, 3 runs (4 atoms, 2,704 k-points, spin-polarised): from 13 s (bands at 38 k-points) to 31 s (bands at 266 k-points) on 16 vCPUs, summing to 70 s.", "r²SCAN+rVV10 single point with density of states (4 atoms, 1,728 k-points, spin-polarised): 18 s on 16 vCPUs (Intel Xeon).", "r²SCAN+rVV10+SOC single point with density of states (4 atoms, 1,728 k-points): 45 s on 16 vCPUs (Intel Xeon).", "Together these used 2.1 vCPU-hours."]}}